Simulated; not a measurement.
{"formula": "SrCrSi4O10", "space_group": "P4/ncc", "property": "phonon spectrum", "method": {"name": "harmonic phonons by finite displacements in r²SCAN+U", "program": "The DFT code for the forces and phonopy 4.13 for the interpolation, with our own scripts for the force constants and sums", "known_error": "In our tests of r²SCAN on magnetic insulators, mostly with a U, the highest optical frequency at Γ, without any longitudinal shift, was typically 1% from the measured one and at worst 35% (17 crystals), and the entropy, which lacks the spins' part, up to 22% too low (4)."}, "notes": ["The force constants are from frozen waves at 6 distinct wavevectors, on a superlattice that is at least 14 Å across.", "The LO–TO splitting is from Born charges and ε∞ found by perturbation theory with PBEsol+U, on the crystal as relaxed in PBEsol+U, with a U of 2.8 eV on Cr, so the longitudinal modes and the highest frequency are less sure than the rest.", "The sums over the modes are given whether or not the crystal survives to each temperature, and leave out anharmonicity, thermal expansion and the spins' part.", "An instability between the calculated wavevectors could be missed, as could a weak one to a uniform strain.", "The Debye temperature is that of a Debye spectrum with the same mean frequency, and can lie far from the usual one, which rests on the sound waves.", "The dispersion's lines are in the reciprocal axes of the conventional cell, and run from Γ up to the wave that doubles the primitive cell. A point with * is interpolated, which is least sure for the lowest branches, and can make a real mode imaginary. At ζ = 0 the longitudinal modes have their shift for that direction. Only the lowest and the highest modes are listed, and … stands for the rest.", "The remaining notes are on the crystal's structure and ground state.", "In our tests on oxides, the gap in r²SCAN with a U missed measured ones by 0.5 eV on average, and was about as often too wide as too narrow.", "r²SCAN+U can choose the wrong magnetic order, or give one to a crystal that really has none."], "caution": "The crystal's structure or ground state is in some doubt; see the notes after the results.", "structure": {"origin_choice": 2, "cell": {"a": 7.469, "c": 15.612}, "sites": [["Sr", "4b", 0.75, 0.25, 0], ["Cr", "4c", 0.25, 0.25, 0.0859], ["Si", "16g", 0.0089, 0.0731, 0.3494], ["O", "8f", 0.5365, 0.4635, 0.25], ["O", "16g", 0.0018, 0.2114, 0.8685], ["O", "16g", 0.0105, 0.1318, 0.0858]], "relaxed_in": "r²SCAN+U (U = 1 eV on Cr)", "starting_structure": "a measured one from the Crystallography Open Database"}, "values": {"has_imaginary_modes": false, "highest_frequency_cm-1": 1283, "optical_frequencies_at_gamma_cm-1": [39, 39, 54, 56, 56, 61, 66, 73, 74, 74, 74, 77, 81, 81, 85, 85, 89, 89, 92, 104, 104, 114, 114, 125, 126, 127, 130, 131, 131, 133, 133, 136, 141, 145, 153, 156, 160, 160, 165, 165, 172, 174, 175, 221, 224, 225, 231, 233, 238, 240, 240, 244, 244, 264, 264, 265, 265, 287, 289, 289, 292, 292, 293, 293, 308, 308, 312, 312, 313, 317, 318, 318, 319, 333, 337, 339, 339, 345, 346, 346, 346, 348, 354, 371, 372, 372, 376, 383, 385, 401, 401, 402, 402, 410, 412, 416, 417, 419, 419, 420, 420, 421, 421, 426, 426, 429, 429, 432, 453, 464, 470, 471, 471, 474, 474, 475, 484, 485, 487, 521, 521, 535, 535, 540, 553, 561, 565, 571, 595, 595, 598, 598, 604, 656, 656, 656, 656, 657, 659, 751, 751, 752, 752, 755, 767, 767, 777, 779, 789, 989, 991, 1005, 1005, 1005, 1005, 1010, 1012, 1013, 1013, 1015, 1015, 1021, 1022, 1023, 1024, 1055, 1055, 1055, 1055, 1058, 1058, 1076, 1080, 1087, 1099, 1106, 1106, 1109, 1109, 1111, 1111, 1152, 1153, 1168, 1168, 1175, 1175, 1197, 1282], "frequencies_at_zone_boundary_cm-1": {"Z": [26, 26, 26, 26, 56, 56, 60, 60, 65, 65, 68, 68, 68, 68, 80, 80, 80, 80, 80, 80, 98, 98, 98, 98, 116, 116, 125, 125, 128, 128, 131, 131, 131, 131, 144, 144, 147, 147, 163, 163, 163, 163, 163, 163, 184, 184, 227, 227, 227, 227, 235, 235, 242, 242, 242, 242, 264, 264, 264, 264, 292, 292, 292, 292, 296, 296, 296, 296, 300, 300, 317, 317, 317, 317, 318, 318, 335, 335, 343, 343, 343, 343, 347, 347, 351, 351, 372, 372, 375, 375, 384, 384, 402, 402, 402, 402, 411, 411, 418, 418, 420, 420, 420, 420, 420, 420, 428, 428, 428, 428, 441, 441, 466, 466, 472, 472, 472, 472, 481, 481, 486, 486, 528, 528, 528, 528, 555, 555, 564, 564, 596, 596, 596, 596, 609, 609, 656, 656, 656, 656, 658, 658, 751, 751, 751, 751, 759, 759, 775, 775, 783, 783, 990, 990, 1005, 1005, 1005, 1005, 1011, 1011, 1014, 1014, 1014, 1014, 1022, 1022, 1024, 1024, 1055, 1055, 1055, 1055, 1058, 1058, 1080, 1080, 1097, 1097, 1107, 1107, 1107, 1107, 1111, 1111, 1152, 1152, 1172, 1172, 1172, 1172, 1282, 1282], "X": [33, 33, 53, 53, 67, 67, 75, 75, 79, 79, 83, 83, 88, 88, 94, 94, 107, 107, 110, 110, 113, 113, 121, 121, 121, 121, 133, 133, 135, 135, 138, 138, 144, 144, 145, 145, 151, 151, 156, 156, 163, 163, 164, 164, 190, 190, 198, 198, 211, 211, 213, 213, 236, 236, 242, 242, 245, 245, 254, 254, 269, 269, 272, 272, 282, 282, 284, 284, 287, 287, 306, 306, 313, 313, 318, 318, 335, 335, 338, 338, 370, 370, 372, 372, 373, 373, 374, 374, 386, 386, 387, 387, 393, 393, 394, 394, 410, 410, 412, 412, 423, 423, 423, 423, 429, 429, 432, 432, 447, 447, 448, 448, 466, 466, 470, 470, 476, 476, 495, 495, 506, 506, 509, 509, 530, 530, 538, 538, 571, 571, 573, 573, 607, 607, 608, 608, 648, 648, 662, 662, 716, 716, 718, 718, 755, 755, 758, 758, 765, 765, 766, 766, 993, 993, 995, 995, 1012, 1012, 1012, 1012, 1016, 1016, 1017, 1017, 1045, 1045, 1048, 1048, 1050, 1050, 1051, 1051, 1063, 1063, 1067, 1067, 1106, 1106, 1110, 1110, 1116, 1116, 1138, 1138, 1160, 1160, 1164, 1164, 1187, 1187, 1218, 1218], "R": [52, 52, 52, 52, 69, 69, 69, 69, 78, 78, 78, 78, 92, 92, 92, 92, 105, 105, 105, 105, 119, 119, 119, 119, 124, 124, 124, 124, 139, 139, 139, 139, 146, 146, 146, 146, 152, 152, 152, 152, 163, 163, 163, 163, 194, 194, 194, 194, 211, 211, 211, 211, 243, 243, 243, 243, 245, 245, 245, 245, 271, 271, 271, 271, 283, 283, 283, 283, 295, 295, 295, 295, 316, 316, 316, 316, 336, 336, 336, 336, 371, 371, 371, 371, 374, 374, 374, 374, 386, 386, 386, 386, 393, 393, 393, 393, 411, 411, 411, 411, 423, 423, 423, 423, 431, 431, 431, 431, 448, 448, 448, 448, 468, 468, 468, 468, 483, 483, 483, 483, 509, 509, 509, 509, 535, 535, 535, 535, 572, 572, 572, 572, 608, 608, 608, 608, 655, 655, 655, 655, 717, 717, 717, 717, 758, 758, 758, 758, 764, 764, 764, 764, 994, 994, 994, 994, 1012, 1012, 1012, 1012, 1016, 1016, 1016, 1016, 1046, 1046, 1046, 1046, 1050, 1050, 1050, 1050, 1065, 1065, 1065, 1065, 1109, 1109, 1109, 1109, 1121, 1121, 1121, 1121, 1162, 1162, 1162, 1162, 1206, 1206, 1206, 1206], "M": [53, 53, 54, 54, 77, 77, 86, 86, 91, 91, 92, 92, 96, 96, 99, 99, 105, 105, 109, 109, 113, 113, 117, 117, 122, 122, 131, 131, 135, 135, 137, 137, 141, 141, 155, 155, 156, 156, 158, 158, 179, 179, 184, 184, 185, 185, 186, 186, 213, 213, 217, 217, 230, 230, 236, 236, 239, 239, 254, 254, 264, 264, 269, 269, 273, 273, 276, 276, 284, 284, 299, 299, 308, 308, 313, 313, 327, 327, 333, 333, 375, 375, 378, 378, 380, 380, 380, 380, 391, 391, 395, 395, 396, 396, 396, 396, 401, 401, 406, 406, 409, 409, 416, 416, 429, 429, 429, 429, 444, 444, 449, 449, 471, 471, 471, 471, 493, 493, 512, 512, 514, 514, 519, 519, 526, 526, 548, 548, 552, 552, 554, 554, 614, 614, 621, 621, 657, 657, 677, 677, 717, 717, 720, 720, 744, 744, 746, 746, 748, 748, 759, 759, 999, 999, 1001, 1001, 1013, 1013, 1014, 1014, 1015, 1015, 1016, 1016, 1035, 1035, 1040, 1040, 1051, 1051, 1052, 1052, 1056, 1056, 1058, 1058, 1113, 1113, 1122, 1122, 1129, 1129, 1134, 1134, 1173, 1173, 1173, 1173, 1190, 1190, 1191, 1191], "A": [67, 67, 67, 67, 73, 73, 73, 73, 93, 93, 93, 93, 94, 94, 94, 94, 108, 108, 108, 108, 117, 117, 117, 117, 120, 120, 120, 120, 138, 138, 138, 138, 152, 152, 152, 152, 156, 156, 156, 156, 181, 181, 181, 181, 186, 186, 186, 186, 215, 215, 215, 215, 235, 235, 235, 235, 243, 243, 243, 243, 271, 271, 271, 271, 272, 272, 272, 272, 291, 291, 291, 291, 312, 312, 312, 312, 330, 330, 330, 330, 377, 377, 377, 377, 379, 379, 379, 379, 394, 394, 394, 394, 396, 396, 396, 396, 403, 403, 403, 403, 412, 412, 412, 412, 429, 429, 429, 429, 446, 446, 446, 446, 471, 471, 471, 471, 501, 501, 501, 501, 513, 513, 513, 513, 546, 546, 546, 546, 550, 550, 550, 550, 617, 617, 617, 617, 667, 667, 667, 667, 718, 718, 718, 718, 745, 745, 745, 745, 754, 754, 754, 754, 1000, 1000, 1000, 1000, 1014, 1014, 1014, 1014, 1015, 1015, 1015, 1015, 1037, 1037, 1037, 1037, 1051, 1051, 1051, 1051, 1057, 1057, 1057, 1057, 1120, 1120, 1120, 1120, 1127, 1127, 1127, 1127, 1183, 1183, 1183, 1183, 1184, 1184, 1184, 1184]}, "dispersion_cm-1": {"(ζ, 0, 0)": {"ζ = 0": [0, 0, 0, 39, 39, 54, 56, 56, 61, 66, 73, 74, 75, 75, 77, 81, 81, 85, 85, 89, 89, "…", 1168, 1175, 1175, 1180, 1197, 1282], "ζ = 1/4*": [26, 43, 45, 49, 53, 58, 61, 63, 65, 71, 73, 75, 77, 82, 82, 85, "…", 1172, 1182, 1188, 1193, 1258], "ζ = 1/2": [33, 33, 53, 53, 67, 67, 75, 75, 79, 79, 83, 83, 88, 88, 94, 94, 107, 107, 110, 110, 113, 113, 121, 121, 121, 121, 133, 133, 135, 135, "…", 1138, 1138, 1160, 1160, 1164, 1164, 1187, 1187, 1218, 1218]}, "(ζ, ζ, 0)": {"ζ = 0": [0, 0, 0, 39, 39, 54, 56, 56, 61, 66, 73, 74, 75, 75, 77, 81, 81, 85, 85, 89, 89, "…", 1168, 1175, 1175, 1180, 1197, 1282], "ζ = 1/4*": [38, 45, 45, 49, 57, 60, 62, 67, 70, 73, 74, 76, 83, 85, 91, "…", 1177, 1182, 1184, 1190, 1241], "ζ = 1/2": [53, 53, 54, 54, 77, 77, 86, 86, 91, 91, 92, 92, 96, 96, 99, 99, 105, 105, 109, 109, 113, 113, 117, 117, 122, 122, 131, 131, 135, 135, "…", 1134, 1134, 1173, 1173, 1173, 1173, 1190, 1190, 1191, 1191]}, "(0, 0, ζ)": {"ζ = 0": [0, 0, 0, 39, 39, 55, 56, 56, 61, 66, 73, 74, 75, 75, 77, 81, 81, 85, 85, 89, 89, 92, 104, 104, "…", 1153, 1168, 1168, 1175, 1175, 1280, 1282], "ζ = 1/4*": [14, 14, 31, 35, 35, 57, 58, 60, 60, 60, 73, 74, 74, 76, 78, 80, 80, 82, 82, 82, 93, 93, "…", 1153, 1169, 1169, 1174, 1174, 1281, 1283], "ζ = 1/2": [26, 26, 26, 26, 56, 56, 59, 59, 65, 65, 68, 68, 68, 68, 80, 80, 80, 80, 80, 80, 98, 98, 98, 98, 116, 116, 125, 125, 128, 128, 131, 131, 131, 131, 144, 144, 147, 147, 163, 163, 163, 163, "…", 1107, 1107, 1107, 1107, 1111, 1111, 1152, 1152, 1172, 1172, 1172, 1172, 1282, 1282]}}, "density_of_states": {"bin_width_cm-1": 100, "percent_of_modes": [9, 15, 12, 13, 14, 6, 4, 6, 0, 2, 11, 7, 1]}, "mean_frequency_cm-1": 494, "mean_frequency_by_element_cm-1": {"Sr": 130, "Cr": 249, "Si": 605, "O": 511}, "debye_temperature_of_the_mean_frequency_K": 947, "widest_gap_cm-1": 200, "branch_groups": [{"branches": 152, "range_cm-1": [0, 789], "kinetic_energy_percent": {"O": 60, "Si": 25}}, {"branches": 32, "range_cm-1": [989, 1141], "kinetic_energy_percent": {"O": 72, "Si": 28}}, {"branches": 8, "range_cm-1": [1152, 1283], "kinetic_energy_percent": {"O": 81, "Si": 19}}], "zero_point_energy_meV_per_atom": 91.9, "vibrational_free_energy_meV_per_atom": {"50 K": 92, "100 K": 90, "200 K": 82, "298 K": 67, "600 K": -8, "1000 K": -160}, "vibrational_entropy_J_per_K_mol_atoms": {"50 K": 1.5, "100 K": 4.7, "200 K": 11.3, "298 K": 17.0, "600 K": 30.3, "1000 K": 41.9}, "isochoric_heat_capacity_J_per_K_mol_atoms": {"50 K": 2.9, "100 K": 6.7, "200 K": 12.5, "298 K": 16.2, "600 K": 21.5, "1000 K": 23.5}, "isochoric_specific_heat_at_298_K_J_per_g_K": 0.628, "mean_on_site_force_constant_N_per_m": {"Sr": 108, "Cr": 254, "Si": 772, "O": 367}, "rms_displacement_along_one_axis_at_298_K_Å": {"Sr": 0.093, "Cr": 0.086, "Si": 0.079, "O": 0.123}, "rms_displacement_along_one_axis_at_0_K_Å": {"Sr": 0.042, "Cr": 0.043, "Si": 0.042, "O": 0.064}, "rms_displacement_by_axis_at_298_K_Å": {"Sr": {"c": 0.09, "perpendicular to c": 0.095}, "Cr": {"c": 0.112, "perpendicular to c": 0.069}, "Si": {"c": 0.088, "perpendicular to c": 0.074}, "O": {"c": 0.132, "perpendicular to c": 0.119}}}, "ground_state": {"method": "r²SCAN+U", "program": "dft", "energy_above_hull_meV_per_atom": 3, "magnetic_order": "antiferromagnetic", "kind_of_order_is_decided_in_this_method": false}, "notes_on_the_results": {"notes": ["The optical frequencies at Γ are without the shift of the longitudinal modes, which takes none above the highest.", "The zone's boundary is listed only where a wave doubles the cell. The softest mode there has 41% of its kinetic energy on O, 28% on Si, 19% on Sr and 12% on Cr, and moves the atoms mostly perpendicular to c. O moves furthest.", "The forces are those of its calculated antiferromagnetic order at 0 K.", "The remaining notes are on the crystal's structure and ground state.", "The lowest calculated mixture of competing phases rests on the fitted energy of Cr, with which that metal's compounds are usually off by 0.1 eV for each of its atoms, and seldom by over 0.3. Alloys and other metal-rich compounds of Cr are left out in r²SCAN+U, and one of them might lower the mixture.", "The magnetic order is undecided, since the lowest states are too close to rank with confidence.", "The gap depends on the order: in r²SCAN+U and on the same k-points, another state, with a net moment of 2.0 μB per formula unit, has a gap that is 0.13 eV narrower."]}, "run_times": {"this_property": ["r²SCAN+U single point, 115 runs (spin-polarised): from 56 s (64 atoms, 32 k-points) to 4.8 min (128 atoms, 16 k-points) on 16 vCPUs (AMD EPYC), summing to 5.9 h.", "PBEsol+U single point, 3 runs (64 atoms, spin-polarised): from 21 s (18 k-points) to 44 s (75 k-points) on 16 vCPUs (AMD EPYC), summing to 89 s.", "PBEsol+U search for the lowest filling of the orbitals (64 atoms, 4 k-points, spin-polarised, light settings): 32 s on 4 vCPUs (AMD EPYC).", "PBEsol+U relaxation (64 atoms, 18 k-points, spin-polarised, 6 steps): 44 s on 16 vCPUs (AMD EPYC).", "PBEsol+U single point with band energies, 2 runs (64 atoms, 75 k-points, spin-polarised): 45 s (bands at 3 k-points) and 53 s (bands at 15 k-points) on 16 vCPUs (AMD EPYC).", "PBEsol+U DFPT permittivity and Born charges with their ground state (64 atoms, 18 k-points, further k-points of its own for the field's response, spin-polarised): 2.1 min on 16 vCPUs (AMD EPYC).", "phonopy, phonon spectrum and thermal properties from given force constants (64 atoms): 17 s on 4 vCPUs (AMD EPYC).", "phonopy, phonon density of states from given force constants (64 atoms): 5 s on 4 vCPUs (AMD EPYC).", "phonopy, phonon dispersion from given force constants (64 atoms): 5 s on 4 vCPUs (AMD EPYC).", "Together these used 95 vCPU-hours."]}}